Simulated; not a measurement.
{"formula": "Ag3GaBr2F6", "space_group": "C2/m", "property": "Bader charges", "method": {"name": "r²SCAN, with Bader's analysis of the density", "program": "our DFT code", "known_error": "In our tests on over 100 crystals, our DFT code's and VASP's mean charges of an element differed by 0.01 e in the median, and by about 0.3 e at most, in perchlorates, where our DFT code's match a calculation with all the electrons."}, "notes": ["Sites are numbered by element in the order of the structure's list, and are given only where an element's atoms differ by 0.05 e or more.", "A Bader charge is not an oxidation state: in a salt it's usually smaller, and in an alloy it also counts how the atoms share the space.", "Our own script averages the atoms' charges, and gives any maximum of the density on a bond between two like atoms of a non-metal or metalloid to those atoms.", "Electrons between the atoms, as in an electride, count as an atom's unless the density has a maximum there.", "The remaining notes are on the crystal's structure and ground state.", "Without a U, r²SCAN can turn an insulating oxide or halide with moments into a metal.", "r²SCAN can give a metal moments that are too large, or that the real one lacks, and can choose the wrong order."], "structure": {"cell": {"a": 12.205, "b": 6.147, "c": 5.25, "beta": 93.12}, "sites": [["Ag", "2a", 0, 0, 0], ["Ag", "4f", 0.25, 0.25, 0.5], ["Ga", "2d", 0, 0.5, 0.5], ["Br", "4i", 0.1964, 0, 0.8661], ["F", "4i", 0.3704, 0, 0.2954], ["F", "8j", 0.0656, 0.2741, 0.3027]], "relaxed_in": "r²SCAN", "starting_structure": "a calculated one from the Alexandria database"}, "values": {"mean_charges_e": {"Ag": 0.88, "Ga": 2.18, "Br": -0.18, "F": -0.74}, "charges_of_unlike_sites_e": {"Ag1": 0.97, "Ag2": 0.84}, "mean_basin_volumes_Å3": {"Ag": 17.0, "Ga": 6.6, "Br": 26.8, "F": 14.2}}, "ground_state": {"method": "r²SCAN", "program": "our DFT code", "energy_above_hull_meV_per_atom": 54, "magnetic_order": "antiferromagnetic"}, "run_times": {"this_property": ["Our DFT code, r²SCAN single point with Bader charges (24 atoms, 224 k-points, spin-polarised): 4.6 min on 16 vCPUs (Intel Xeon)."]}}